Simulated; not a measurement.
{"formula": "InGaMoO6", "space_group": "P4_2nm", "property": "effective masses", "method": {"name": "r²SCAN without spin–orbit coupling or phonons, as the bare bands' conductivity masses, averaged over each edge's carriers at 300 K", "program": "The DFT code and BoltzTraP2 26.3.1"}, "notes": ["A carrier's mass is the harmonic mean over directions.", "The distance to the next band is the least at one k-point, among the states within 0.1 eV of the edge.", "The remaining notes are on the crystal's structure and ground state.", "The gap in r²SCAN is typically 20 to 30% too narrow, by our tests."], "caution": "Some of these results are doubtful; see the notes after them.", "values": {"electron_mass_mₑ": 0.88, "electron_masses_by_direction_mₑ": {"in the ab plane": 1.3, "along c": 0.53}, "electron_density_of_states_mass_mₑ": 0.92, "effective_density_of_conduction_states_at_300_K_per_cm3": 2.2e+19, "conduction_bottom_at": "Γ", "distance_to_the_next_conduction_band_eV": 0.96, "hole_mass_mₑ": 2.0, "hole_masses_by_direction_mₑ": {"in the ab plane": 1.8, "along c": 2.4}, "hole_density_of_states_mass_mₑ": 1.9, "effective_density_of_valence_states_at_300_K_per_cm3": 6.6e+19, "valence_top_at": "Γ", "distance_to_the_next_valence_band_eV": 0.25}, "structure": {"cell": {"a": 4.695, "c": 9.202}, "sites": [["In", "2a", 0, 0, 0], ["Ga", "2a", 0, 0, 0.3291], ["Mo", "2a", 0, 0, 0.6673], ["O", "4c", 0.1814, 0.1814, 0.4991], ["O", "4c", 0.204, 0.204, 0.8079], ["O", "4c", 0.2099, 0.2099, 0.1751]], "relaxed_in": "r²SCAN", "starting_structure": "a calculated one from the Alexandria database"}, "ground_state": {"method": "r²SCAN", "program": "dft", "energy_above_hull_meV_per_atom": 91, "magnetic_order": "none"}, "notes_on_the_results": {"notes": ["The gap of these bands, 1.43 eV, is well under HSE06's with spin–orbit coupling, 2.43, so their edges may be other states than the real ones, or have other shapes."], "on_the_method": {"known_error": "These bands' gap is far from HSE06's, which our tests don't cover, and a light band's mass can then be off by a factor of two or more."}}, "run_times": {"this_property": ["r²SCAN single point with band energies, 2 runs (18 atoms, 75 k-points): 10 s (bands at 3 k-points) and 26 s (bands at 40 k-points) on 4 vCPUs (AMD EPYC).", "r²SCAN single point with band energies, 4 runs (18 atoms, 75 k-points): from 11 s (bands at 106 k-points) to 23 s (bands at 320 k-points) on 16 vCPUs (AMD EPYC), summing to 68 s.", "BoltzTraP2, band interpolation and Boltzmann transport (18 atoms, 3 bands, 209 irreducible k-points): 11 s on 4 vCPUs (AMD EPYC).", "Together these used 21 vCPU-minutes."]}}